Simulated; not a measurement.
{"formula": "La3Pd3Cu", "space_group": "C2/m", "property": "relaxed structure and formation energy", "method": {"name": "r²SCAN", "program": "dft", "known_error": "On alloys and other crystals with few anions or none in our tests, it missed measured formation enthalpies by 0.05 eV per atom and volumes by 1.5% on average. Its competing phases and elements may have used any of our builds. Put on one zero, their energies agreed within 0.13 meV per atom in nine of ten, but about one magnetic run in fifty ended in another state."}, "notes": ["A learned potential took the relaxation's first steps, and DFT finished it. No distortion of lower symmetry was looked for, except any that an order of spins or orbitals brings, so the crystal may be unstable against one.", "The hull is built from a list of measured and predicted phases of these elements, in the same method. Most of those were relaxed by a learned potential and then loosely by DFT, which in a few left the potential's cell as it was.", "In our tests the cohesive energies of 22 transition metals missed by 0.4 eV per atom on average, and a compound carries its elements' errors in proportion.", "The states at the Fermi level are averaged over about 0.1 eV.", "A label such as La1 counts that element's sites, in the structure's order.", "The formation energy is relative to double hcp La, fcc Pd (ferromagnetic in r²SCAN, unlike the real metal; the moments lower that metal by about 10 meV per Pd atom) and fcc Cu.", "Our list of phases has no other structure of this formula, so none was compared."], "values": {"formation_energy_eV_per_atom": -0.699, "energy_above_hull_meV_per_atom": 33, "cohesive_energy_eV_per_atom": 4.7, "band_gap_eV": 0.0, "states_at_fermi_level_per_eV_per_atom": 0.75, "unenhanced_sommerfeld_coefficient_mJ_per_K2_per_mol_of_atoms": 1.77, "density_g_per_cm3": 7.91, "volume_Å3_per_atom": 23.98, "magnetic_order": "none", "dimensions_of_bonding": 3, "is_polar": false, "nearest_neighbours_Å": {"Pd–Cu": 2.51, "Pd–Pd": 2.71, "La–Cu": 3.04, "La–Pd": 3.07}, "neighbours": {"La1": "4 Cu (2 at 3.04, 1 at 3.36 and 1 at 3.39 Å), 7 Pd at 3.08 to 3.27 Å and 2 La at 3.85 and 3.89 Å", "La2": "7 Pd (1 at 3.07, 4 at 3.11 and 2 at 3.24 Å) and 6 La at 3.73 to 3.99 Å", "La3": "2 Cu at 3.07 Å, 6 Pd at 3.09 to 3.21 Å and 4 La (1 at 3.73, 1 at 3.89 and 2 at 3.96 Å)", "Pd1": "2 Cu at 2.51 Å, 1 Pd at 2.71 Å and 6 La at 3.08 to 3.27 Å", "Pd2": "2 Pd at 2.96 and 2.99 Å and 7 La at 3.07 to 3.24 Å", "Pd3": "1 Cu at 2.65 Å, 1 Pd at 2.99 Å and 7 La (3 at 3.11, 2 at 3.21 and 2 at 3.24 Å)", "Cu": "3 Pd (2 at 2.51 and 1 at 2.65 Å) and 6 La at 3.04 to 3.39 Å"}, "lowest_mixture_of_other_formulas": [{"formula": "LaPd", "space_group": "Cmcm", "share_of_atoms": 0.786, "formation_energy_eV_per_atom": -0.844, "structure_is_from": "the Materials Project"}, {"formula": "LaPdCu4", "space_group": "Cmmm", "share_of_atoms": 0.214, "formation_energy_eV_per_atom": -0.319, "structure_is_from": "our own calculations"}], "energy_above_that_mixture_meV_per_atom": 33}, "structure": {"cell": {"a": 11.12, "b": 4.148, "c": 15.575, "beta": 110.83}, "sites": [["La", "4i", 0.0645, 0, 0.4005], ["La", "4i", 0.0971, 0, 0.9216], ["La", "4i", 0.2486, 0, 0.2296], ["Pd", "4i", 0.3747, 0, 0.4436], ["Pd", "4i", 0.3739, 0, 0.9237], ["Pd", "4i", 0.4697, 0, 0.7668], ["Cu", "4i", 0.2505, 0, 0.6244]], "relaxed_in": "r²SCAN", "before_relaxation": {"source": "a calculated one from the Alexandria database", "space_group": "C2/m", "cell": {"a": 11.193, "b": 4.179, "c": 15.442, "beta": 110.23}, "sites": [["La", "4i", 0.0533, 0, 0.3966], ["La", "4i", 0.0983, 0, 0.9214], ["La", "4i", 0.2452, 0, 0.2316], ["Pd", "4i", 0.3712, 0, 0.4493], ["Pd", "4i", 0.3741, 0, 0.923], ["Pd", "4i", 0.4746, 0, 0.7668], ["Cu", "4i", 0.2575, 0, 0.6183]]}}, "notes_on_the_results": {"notes": ["No lower state came from starting with parallel or opposed spins."]}, "run_times": {"relaxation_and_ground_state": ["The learned potential PET-MAD, first guess at the structure, which DFT may not use (14 atoms): 10 s on 4 vCPUs (AMD EPYC).", "r²SCAN single point, 2 runs (14 atoms): 44 s (120 k-points, light settings) and 58 s (36 k-points, spin-polarised) on 4 vCPUs (Intel Xeon).", "r²SCAN single point, 10 runs: from 13 s to 54 s (both of those: 14 atoms, 120 k-points, spin-polarised, light settings) on 16 vCPUs, summing to 4.6 min.", "r²SCAN relaxation (14 atoms, 120 k-points, 6 steps): 46 s on 16 vCPUs (Intel Xeon).", "r²SCAN single point with band energies (14 atoms, 144 k-points, bands at 225 k-points): 68 s on 16 vCPUs (Intel Xeon).", "Together these used 1.8 vCPU-hours."]}}